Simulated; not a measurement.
{"formula": "IrCuGa4", "space_group": "I4_1/amd", "property": "electric field gradients and quadrupole couplings", "method": {"name": "r²SCAN", "program": "dft", "known_error": "In our tests on 74 crystals, 83 quadrupole couplings of various elements lay typically 10% from the measured ones, and within 25% four times in five, though small ones can be far off."}, "notes": ["Spin–orbit coupling is left out, which can move the gradients at and beside Ir. In our tests it moved some heavy elements' by next to nothing, and Bi's in Bi₂Se₃ by over half."], "caution": "Some of these results are doubtful; see the notes after them.", "structure": {"origin_choice": 2, "cell": {"a": 5.778, "c": 11.828}, "sites": [["Ir", "4a", 0, 0.75, 0.125], ["Cu", "4b", 0, 0.25, 0.375], ["Ga", "16f", 0.2537, 0, 0]], "relaxed_in": "r²SCAN", "starting_structure": "a calculated one from the Alexandria database"}, "values": {"sites": null}, "ground_state": {"method": "r²SCAN", "program": "dft", "energy_above_hull_meV_per_atom": 39, "magnetic_order": "none"}, "notes_on_the_results": {"notes": ["The gradients are for atoms at rest. Vzz is the tensor's principal value of largest size, in 10²¹ V/m², and η its asymmetry. C_Q is the size of eQVzz/h, for ¹⁹¹Ir, which has spin 3/2 and Q = +816 mb (Stone, IAEA, INDC(NDS)-0833, 2021). None is given as a value, since a gradient at Ir didn't settle.", "The gradient at Ir didn't settle, since its Vzz of about −0.01 changes by 0.61 on a coarser mesh of k-points.", "Vzz at other sites: Cu −0.81, Ga +5.13.", "At another element's site that isn't called unsure, a coarser mesh of k-points may change the gradient by up to a quarter, or by 0.04 × 10²¹ V/m² where it is small."]}, "run_times": {"this_property": ["r²SCAN single point with electric field gradients (12 atoms, 972 k-points, 800 eV cutoff): 32 s on 16 vCPUs (AMD EPYC).", "r²SCAN single point with electric field gradients (12 atoms, 432 k-points, 800 eV cutoff): 78 s on 4 vCPUs (Intel Xeon).", "Together these used 14 vCPU-minutes."]}}